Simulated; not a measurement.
{"formula": "KSiH3", "space_group": "Pnma", "property": "lattice thermal conductivity", "of": {"temperature_K": 600}, "method": {"name": "the phonons' Boltzmann equation with three-phonon, four-phonon and isotope scattering, and wave-like tunnelling between branches, on forces from r²SCAN", "program": "The DFT code, phono3py 4.13 and FourPhonon 1.3, with our own scripts for the force constants", "known_error": "In our tests near 300 K, some in PBEsol, crystals that were too anharmonic for this method or had imaginary modes came out at 0.3 to 4 times the measured value."}, "notes": ["Wavevectors q are in the reciprocal axes of the conventional cell.", "The remaining notes are on the crystal's structure and ground state.", "The gap in r²SCAN is typically 20 to 30% too narrow, by our tests."], "caution": "Some of these results are doubtful; see the notes after them.", "values": {"conductivity_W_per_m_K": null}, "structure": {"cell": {"a": 8.761, "b": 5.343, "c": 6.832}, "sites": [["K", "4c", 0.188, 0.25, 0.1529], ["Si", "4c", 0.0463, 0.25, 0.6533], ["H", "4c", 0.3745, 0.25, 0.8051], ["H", "8d", 0.0794, 0.0408, 0.8033]], "relaxed_in": "r²SCAN", "starting_structure": "a measured one from the Crystallography Open Database"}, "ground_state": {"method": "r²SCAN", "program": "dft", "energy_above_hull_meV_per_atom": 40, "magnetic_order": "none"}, "notes_on_the_results": {"notes": ["The conductivity isn't settled, since in displacements as large as thermal motion's at 600 K the cubic forces are 32.6% of the harmonic ones, and we trust force constants of the lattice at rest only up to 30%. The fitted force constants give no imaginary phonon.", "The calculation gives its phonons a mean width of 26.0% of their frequencies, counting none as over 100%, which is too wide for the method, whose limit is 8%. That width may be the method's error, since the crystal has stiff bonds, with phonons up to 2001 cm⁻¹, and where such bonds swing, as in a molecular ion, this method can overstate four-phonon scattering. Without four-phonon scattering, whose calculated rates are unsure once they are so high, the mean width would be 4.2%. The solution itself came to 1.19 W/(m K), as a mean over directions. That and the figures below may be far off, and count as no values. In our tests, crystals that were too anharmonic mostly came out at 0.4 to 0.9 times their measured conductivities, but CuI at 4 times. The force constants were fitted to the forces in 70 randomly displaced supercells, with Born charges found by perturbation theory with r²SCAN.", "By direction, the solution came to 1.35 W/(m K) along a, 1.25 along b and 0.97 along c.", "The heat capacity is 1.95 MJ/(m³ K). In displacements as large as classical thermal motion's, the cubic forces are 33% of the harmonic ones. The strongest bonds set that figure, which says little of a loosely held atom. Over all the modes, most of which carry little heat, the phonons' widths are on average 26.0% of their frequencies, and would be 4.2% without four-phonon scattering. Four-phonon collisions make 28% of the scattering of those that carry the heat.", "Half of the heat is carried by phonons below 52 cm⁻¹, and nine tenths below 101, in a spectrum that reaches 2001 and whose widest gap runs from 1010 to 1865. Half is carried by free paths of over 3.6 nm, in modes that hold 1.4% of the heat capacity. Half is carried by phonons that are faster than 2.3 km/s, and half by those that live longer than 1.5 ps. These medians follow whichever modes still carry the heat, so more scattering can raise them.", "By frequency, in steps of 20 cm⁻¹ from zero, the shares of the heat are 8, 26, 27, 18, 10, 6 and 2%, with 3% above 140. By branch, counted from the lowest at each wavevector, the first 6 carry 26, 21, 24, 5, 4 and 2%, and the other 54 together 18%.", "These are the 8 modes with the largest shares of the heat on this mesh of 315 wavevectors, each with its number of equivalent wavevectors, its frequency, speed and lifetime, and their joint share: branch 2 at q = (0, 0, 1/7), ×2, 17 cm⁻¹, 2.4 km/s, 19 ps, 3.3%; branch 3 at q = (1/5, 0, 0), ×2, 33 cm⁻¹, 4.2 km/s, 5.0 ps, 2.9%; branch 3 at q = (0, 1/9, 1/7), ×4, 40 cm⁻¹, 3.9 km/s, 3.7 ps, 2.9%; branch 1 at q = (0, 1/9, 0), ×2, 18 cm⁻¹, 2.5 km/s, 14 ps, 2.6%; branch 1 at q = (1/5, 1/9, 0), ×4, 24 cm⁻¹, 2.2 km/s, 8.5 ps, 2.3%; branch 3 at q = (0, 0, 1/7), ×2, 30 cm⁻¹, 4.2 km/s, 4.4 ps, 2.3%; branch 3 at q = (0, 1/9, 0), ×2, 26 cm⁻¹, 3.7 km/s, 5.4 ps, 2.2%; branch 1 at q = (1/5, 1/9, 1/7), ×8, 29 cm⁻¹, 2.3 km/s, 4.0 ps, 2.0%. The modes nearest Γ also stand for the longer waves that the mesh misses, so their shares, and those of the lowest frequencies, depend on the mesh. The four-phonon rates are sampled at random, so the lifetime and share of a mode that is scattered mostly that way can be far off.", "It would be 27% higher without four-phonon scattering, the same with one isotope of each element, and the same by relaxation times, which treat every collision as resisting the flow. Tunnelling between modes gives 59% of it, or 0.70 W/(m K), which is left out of the shares of the heat above. Our own correction for the longest sound waves, which phono3py's mesh samples poorly, gives 6% of the conductivity. In grains of 100 nm, whose walls scatter every phonon, it is 1.15 W/(m K), or 97% as much. That includes 0.70 W/(m K) of tunnelling, which was calculated again with the walls' scattering added to the modes' widths. Of the heat in those grains, tunnelling aside, half is carried below 52 cm⁻¹ and nine tenths below 103, and the lowest three branches carry 69%. With tunnelling, the conductivity within such a grain is 1.32 W/(m K) along a, 1.21 along b and 0.92 along c. Tunnelling isn't calculated again for the mean values without four-phonon scattering and with one isotope of each element, but is held at 0.70 W/(m K).", "By the fitted force constants, the lowest optical mode at Γ is 75 cm⁻¹, moving the atoms mostly along a, with 80% of its kinetic energy on K and 17% on Si; and the lowest mode of the waves that double the cell, at q = (1/2, 0, 0), is 44 cm⁻¹, moving the atoms mostly along c, with 59% of its kinetic energy on K and 37% on Si. A mode can be low because its atoms are heavy, so these shares needn't show which atom is held most loosely.", "At 600 K its phonons are strongly damped. Heat then also shifts their frequencies, which is left out, and can change the value by a third or more. The widths and the four-phonon share may be too high, and the conductivity too low, since the crystal has stiff bonds, with phonons up to 2001 cm⁻¹, and where such bonds swing, as in a molecular ion, this method can overstate four-phonon scattering. Hydrogen's zero-point motion is large, and its effect on the force constants is left out. In our test, r²SCAN gave LiH 1.5 times its measured conductivity, and NaH 3 times a pressed pellet's.", "A separate calculation of its harmonic spectrum, by frozen waves, found no imaginary mode at its own wavevectors."]}, "run_times": {"this_property": ["Drawing of randomly displaced supercells: 2 s on 4 vCPUs (Intel Xeon).", "r²SCAN single point, 74 runs: from 6 s (80 atoms, 4 k-points) to 16 s (100 atoms, 12 k-points) on 16 vCPUs, summing to 13 min.", "r²SCAN DFPT permittivity and Born charges with their ground state (20 atoms, 54 k-points, further k-points of its own for the field's response): 18 s on 16 vCPUs (AMD EPYC).", "phono3py and FourPhonon, phonon Boltzmann transport with three-phonon scattering and randomly sampled four-phonon processes, after a fit of force constants to given forces (20 atoms, 315 three-phonon q-points): 4.9 min on 16 vCPUs (AMD EPYC).", "Together these used 4.8 vCPU-hours."]}}